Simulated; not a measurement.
{"formula": "TaN", "space_group": "P-6m2", "property": "Seebeck coefficient against doping and temperature", "of": {"carriers": "electrons"}, "method": {"name": "Boltzmann equation at a constant relaxation time, on r²SCAN's bands with spin–orbit coupling", "program": "The DFT code and BoltzTraP2 26.3.1", "known_error": "In our tests on six undoped semimetals at 300 K, it had the wrong sign in four, and missed the measured coefficients by 9 to 177 μV/K. In later tests with the DFT code on ScAs and WSi₂, whose bands overlap by over 1 eV, it had the right signs, and missed their small coefficients by up to 7 μV/K. Our only test on a doped crystal whose bands overlap by over 0.1 eV in r²SCAN was Cu₃SbSe₄, which is really a semiconductor, and there it missed measured coefficients by up to 340 μV/K."}, "notes": ["BoltzTraP2 interpolated the bands from 390 k-points that symmetry leaves distinct, and misses further points near the edges by about 2 meV.", "Each mass is that of one parabolic band with as many electrons and the same conductivity or Seebeck coefficient. Those are of the electrons alone, and count the undoped crystal's own among them.", "The values without an axis are for grains of all orientations side by side.", "While one sign of carrier conducts, the coefficient depends on how the relaxation time changes with energy, and not on its length. The second set of values has scattering in proportion to the density of states, which in doped crystals missed measurements by more, nearly always falling short, and sometimes had the wrong sign. Among undoped semimetals it had the measured sign in CoSi, NbP, NbAs, TaAs and ScAs, but on r²SCAN's bands not in Fe₂VAl.", "Doping only moves the Fermi level in the static crystal's bands, which is crude at 10²¹ per cm³. Phonon drag and polarons are left out, and whether the crystal can be so doped or so heated isn't calculated.", "The remaining notes are on the crystal's structure and ground state.", "A real form can lie above another if it is made at high pressure or temperature. DFT can also misrank two forms, as r²SCAN puts rutile above anatase, and hcp Co above bcc."], "caution": "Some of these results are doubtful; see the notes after them.", "structure": {"cell": {"a": 2.936, "c": 2.885}, "sites": [["Ta", "1a", 0, 0, 0], ["N", "1d", "1/3", "2/3", 0.5]], "relaxed_in": "r²SCAN", "starting_structure": "a measured one from the Crystallography Open Database"}, "values": {"net_doping_per_cm3": [1e+18, 1e+19, 1e+20, 1e+21], "seebeck_coefficient_microvolt_per_K": {"300 K": [15, 8, -47, -37], "600 K": [37, 32, -22, -69], "900 K": [51, 47, 5, -92]}, "seebeck_coefficient_with_scattering_by_density_of_states_microvolt_per_K": {"300 K": [61, 68, 117, -32], "600 K": [52, 55, 81, -36], "900 K": [48, 50, 65, -13]}, "seebeck_coefficient_by_axis_microvolt_per_K": {"a": {"300 K": [6, -3, -62, -37], "600 K": [29, 22, -38, -69], "900 K": [45, 40, -8, -92]}, "c": {"300 K": [36, 32, -6, -37], "600 K": [56, 54, 22, -71], "900 K": [66, 64, 39, -92]}}, "conductivity_over_relaxation_time_1e18_per_ohm_m_s": {"300 K": [6.2, 6.1, 6.7, 29], "600 K": [9.9, 9.7, 9.3, 30], "900 K": [14, 14, 13, 30]}, "conductivity_over_relaxation_time_by_axis_1e18_per_ohm_m_s": {"a": {"300 K": [6.4, 6.3, 7.4, 36], "600 K": [10, 10, 10, 36], "900 K": [15, 15, 14, 37]}, "c": {"300 K": [5.9, 5.7, 5.3, 16], "600 K": [8.9, 8.7, 7.5, 16], "900 K": [12, 12, 10, 18]}}, "undoped_seebeck_coefficient_microvolt_per_K": {"300 K": 16, "600 K": 38, "900 K": 51}, "undoped_seebeck_coefficient_with_scattering_by_density_of_states_microvolt_per_K": {"300 K": 60, "600 K": 52, "900 K": 48}, "undoped_seebeck_coefficient_by_axis_microvolt_per_K": {"a": {"300 K": 7, "600 K": 29, "900 K": 46}, "c": {"300 K": 36, "600 K": 57, "900 K": 66}}, "undoped_conductivity_over_relaxation_time_1e18_per_ohm_m_s": {"300 K": 6.3, "600 K": 9.9, "900 K": 14}, "undoped_conductivity_over_relaxation_time_by_axis_1e18_per_ohm_m_s": {"a": {"300 K": 6.4, "600 K": 10, "900 K": 15}, "c": {"300 K": 5.9, "600 K": 9.0, "900 K": 12}}, "undoped_carriers_of_each_sign_per_cm3": {"300 K": 3.1e+19, "600 K": 5.5e+19, "900 K": 8.9e+19}, "fermi_level_above_the_conduction_band_bottom_eV": {"300 K": [-0.03, -0.03, 0.01, 0.2], "600 K": [-0.08, -0.07, -0.02, 0.19], "900 K": [-0.11, -0.1, -0.06, 0.19]}, "conductivity_mass_in_electron_masses": {"300 K": [1.2, 1.2, 1.2, 0.98], "600 K": [1.1, 1.1, 1.1, 0.99], "900 K": [1.1, 1.1, 1.1, 0.98]}, "seebeck_mass_in_electron_masses": {"300 K": [2.4, 2.4, 2.3, 1.3], "600 K": [1.9, 1.9, 1.8, 1.3], "900 K": [1.6, 1.6, 1.6, 1.3]}, "highest_power_factor_over_relaxation_time_1e10_W_per_m_K2_s": {"300 K": 5.6, "600 K": 15, "900 K": 25}, "doping_at_that_power_factor_per_cm3": {"300 K": 5e+20, "600 K": 8e+20, "900 K": 1e+21}, "seebeck_coefficient_at_that_power_factor_microvolt_per_K": {"300 K": -63, "600 K": -78, "900 K": -92}, "overlap_of_these_bands_eV": 0.25}, "ground_state": {"method": "r²SCAN", "program": "dft", "energy_above_hull_meV_per_atom": 22, "magnetic_order": "none"}, "notes_on_the_results": {"notes": ["The undoped crystal's own electrons and holes change the coefficient by 10 μV/K or more up to 10²⁰ per cm³ at 300 K, up to 10²⁰ at 600 K and up to 10²¹ at 900 K, and the second set's often at heavier doping and lower temperature too. Those values, of which some even have their sign reversed, hang on the overlap, and on giving electrons and holes the same relaxation time. r²SCAN can close a real gap. HSE06 gives these bands no gap.", "The bands have an overlap of 0.25 eV, against an overlap of 0.53 eV without spin–orbit coupling. A narrow gap or an overlap can change much with the method, and these results with it.", "Within 0.3 eV of their bottom, the conduction bands have minima at a point near k = (0.03, 0.03, 0.5) (one valley, with one spin), at a point near k = (0.05, 0, 0.5) (one valley, with one spin, 0.01 eV higher) and at a point near k = (0, 0, 0.29) (2 valleys, with one spin, 0.06 eV higher). Here k is in the reciprocal axes of the conventional cell. Valleys with a barrier of under 15 meV between them count as one. Where the coupling parts the spins, a valley that is named for a point may lie beside it.", "If the real crystal has a gap, even HSE06 may leave it too narrow or closed, since the structure was relaxed without one, which can move the bonds that set it.", "The undoped values hang on the overlap, and the coefficient above all on the assumption that electrons and holes have the same relaxation time.", "The highest power factor is sought among the dopings of 10¹⁷ to 10²¹ per cm³ that give the coefficient the carriers' own sign, and leave the Fermi level within 0.5 eV of the overlap. At 900 K it is still rising at one of those limits. At 300, 600 and 900 K its coefficient is under 100 μV/K in size, so the carriers' own conduction of heat would leave a poor thermoelectric.", "The remaining notes are on the crystal's structure and ground state.", "The crystal lies 22 meV per atom above another structure of this formula, a measured one (COD 2106407) in space group P-62m."]}, "run_times": {"this_property": ["r²SCAN+SOC single point with band energies, 3 runs (2 atoms, 14×14×14 k-mesh): from 13 s (bands at 147 k-points) to 14 s (bands at 162 k-points) on 4 vCPUs (AMD EPYC), summing to 41 s.", "BoltzTraP2, band interpolation and Boltzmann transport (2 atoms, 6 bands, 390 irreducible k-points): 17 s on 4 vCPUs (Intel Xeon).", "BoltzTraP2, band interpolation and search for valleys (2 atoms, 6 bands, 390 irreducible k-points): 13 s on 4 vCPUs (Intel Xeon).", "Together these used 4.7 vCPU-minutes."]}}